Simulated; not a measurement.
{"formula": "AgVAsO6", "space_group": "C2/c", "property": "Bader charges", "method": {"name": "r²SCAN, with Bader's analysis of the density", "program": "our DFT code", "known_error": "In our tests on over 100 crystals, our DFT code's and VASP's mean charges of an element differed by 0.01 e in the median, and by about 0.3 e at most, in perchlorates, where our DFT code's match a calculation with all the electrons."}, "notes": ["A Bader charge is not an oxidation state: in a salt it's usually smaller, and in an alloy it also counts how the atoms share the space.", "Our own script averages the atoms' charges, and gives any maximum of the density on a bond between two like atoms of a non-metal or metalloid to those atoms.", "The remaining notes are on the crystal's structure and ground state.", "r²SCAN can choose the wrong magnetic order, or give one to a crystal that really has none."], "caution": "The crystal's structure or ground state is in some doubt; see the notes after the results.", "structure": {"cell": {"a": 4.804, "b": 8.804, "c": 9.534, "beta": 92.13}, "sites": [["Ag", "4a", 0, 0, 0], ["V", "4e", 0, 0.3034, 0.25], ["As", "4e", 0, 0.631, 0.25], ["O", "8f", 0.1431, 0.4723, 0.3527], ["O", "8f", 0.1983, 0.2308, 0.8535], ["O", "8f", 0.1999, 0.156, 0.3621]], "relaxed_in": "r²SCAN", "starting_structure": "a calculated one from the Alexandria database"}, "values": {"mean_charges_e": {"Ag": 1.17, "V": 2.36, "As": 2.89, "O": -1.07}, "mean_basin_volumes_Å3": {"Ag": 15.3, "V": 6.2, "As": 5.8, "O": 12.2}}, "ground_state": {"method": "r²SCAN", "program": "our DFT code", "energy_above_hull_meV_per_atom": 73, "magnetic_order": "antiferromagnetic", "kind_of_order_is_decided_in_this_method": false}, "notes_on_the_results": {"notes": ["The remaining notes are on the crystal's structure and ground state.", "The crystal's relaxation began in space group P-31c with 18 atoms in the primitive cell, and didn't keep that symmetry.", "The magnetic order is undecided, since the states that were compared may fill their orbitals differently.", "Against the structure on which the magnetic orders were first compared, the lowest one's relaxation strains the crystal by up to 3.3% and shifts atoms by up to 0.36 Å.", "Without a U, the gap in r²SCAN of a compound with moments on an open d shell can be several times too narrow."]}, "run_times": {"this_property": ["Our DFT code, r²SCAN single point with Bader charges (36 atoms, 300 k-points, spin-polarised): 1.7 min on 16 vCPUs (AMD EPYC)."]}}